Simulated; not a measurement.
{"formula": "K4P2O6·4H2O", "space_group": "Cc", "property": "lattice thermal conductivity", "of": {"temperature_K": 300}, "method": {"name": "the phonons' Boltzmann equation with three-phonon, four-phonon and isotope scattering, and wave-like tunnelling between branches, on forces from r²SCAN", "program": "The DFT code, phono3py 4.13 and FourPhonon 1.3, with our own scripts for the force constants", "known_error": "In our tests near 300 K, some in PBEsol, crystals that were too anharmonic for this method or had imaginary modes came out at 0.3 to 4 times the measured value."}, "notes": ["An element's sites are numbered in the order in which the structure lists them.", "Wavevectors q are in the reciprocal axes of the conventional cell.", "The remaining notes are on the crystal's structure and ground state.", "The gap in r²SCAN is typically 20 to 30% too narrow, by our tests."], "caution": "Some of these results are doubtful; see the notes after them.", "values": {"conductivity_W_per_m_K": null}, "structure": {"cell": {"a": 8.094, "b": 12.28, "c": 11.721, "beta": 92.13}, "sites": [["K", "4a", 0, 0.0326, 0], ["K", "4a", 0.0088, 0.3752, 0.0642], ["K", "4a", 0.2375, 0.387, 0.7418], ["K", "4a", 0.3688, 0.1938, 0.0368], ["H", "4a", 0.0543, 0.4633, 0.4099], ["H", "4a", 0.1242, 0.1734, 0.8315], ["H", "4a", 0.1442, 0.1961, 0.5091], ["H", "4a", 0.1813, 0.1608, 0.6365], ["H", "4a", 0.196, 0.3801, 0.3917], ["H", "4a", 0.3045, 0.3535, 0.219], ["H", "4a", 0.4577, 0.4213, 0.1933], ["H", "4a", 0.4697, 0.2583, 0.3596], ["P", "4a", 0.1419, 0.1703, 0.2897], ["P", "4a", 0.2857, 0.0194, 0.2854], ["O", "4a", 0.0162, 0.1592, 0.3838], ["O", "4a", 0.0637, 0.182, 0.1699], ["O", "4a", 0.0874, 0.2316, 0.8831], ["O", "4a", 0.1593, 0.0676, 0.7408], ["O", "4a", 0.1729, 0.4507, 0.4276], ["O", "4a", 0.1922, 0.2215, 0.5824], ["O", "4a", 0.2651, 0.2638, 0.3185], ["O", "4a", 0.3444, 0.0089, 0.9079], ["O", "4a", 0.3446, 0.4072, 0.1628], ["O", "4a", 0.4248, 0.0369, 0.2037]], "relaxed_in": "r²SCAN", "starting_structure": "a measured one from the Crystallography Open Database"}, "ground_state": {"method": "r²SCAN", "program": "dft", "energy_above_hull_meV_per_atom": 37, "magnetic_order": "none"}, "notes_on_the_results": {"notes": ["The conductivity isn't settled, since the calculation gives its phonons a mean width of 11.7% of their frequencies, which is too wide for the method, whose limit is 8%. That width may be the method's error, since the crystal has stiff bonds, with phonons up to 3433 cm⁻¹, and where such bonds swing, as in a molecular ion, this method can overstate four-phonon scattering. Without four-phonon scattering, whose calculated rates are unsure once they are so high, the mean width would be 5.6%. The fitted force constants give no imaginary phonon.", "The solution itself came to 0.98 W/(m K), as a mean over directions. That and the figures below may be far off, and count as no values. In our tests, crystals that were too anharmonic mostly came out at 0.4 to 0.9 times their measured conductivities, but CuI at 4 times. The force constants were fitted to the forces in 142 randomly displaced supercells, with Born charges found by perturbation theory with r²SCAN.", "By direction, the solution came to 1.10 W/(m K) along a, 0.95 along b and 0.90 along c.", "The heat capacity is 2.02 MJ/(m³ K). In displacements as large as classical thermal motion's, the cubic forces are 19% of the harmonic ones. The strongest bonds set that figure, which says little of a loosely held atom. Over all the modes, most of which carry little heat, the phonons' widths are on average 11.7% of their frequencies, and would be 5.6% without four-phonon scattering. Four-phonon collisions make 24% of the scattering of those that carry the heat.", "Half of the heat is carried by phonons below 39 cm⁻¹, and nine tenths below 112, in a spectrum that reaches 3433 and whose widest gap runs from 1754 to 3127. Half is carried by free paths of over 5.6 nm, in modes that hold 0.52% of the heat capacity. Half is carried by phonons that are faster than 2.3 km/s, and half by those that live longer than 2.1 ps. These medians follow whichever modes still carry the heat, so more scattering can raise them.", "By frequency, in steps of 50 cm⁻¹ from zero, the shares of the heat are 73, 16, 3, 1, 1 and 1%, with 5% above 300. By branch, counted from the lowest at each wavevector, the first 6 carry 26, 28, 15, 11, 3 and 1%, and the other 138 together 16%.", "These are the 8 modes with the largest shares of the heat on this mesh of 90 wavevectors, each with its number of equivalent wavevectors, its frequency, speed and lifetime, and their joint share: branch 4 at q = (0, 0, 1/3), ×2, 44 cm⁻¹, 4.2 km/s, 2.6 ps, 5.9%; branch 2 at q = (1/5, 0, 0), ×2, 21 cm⁻¹, 2.5 km/s, 9.4 ps, 5.7%; branch 3 at q = (1/5, 0, 0), ×2, 42 cm⁻¹, 4.7 km/s, 1.8 ps, 4.0%; branch 2 at q = (0, 1/3, 1/3), ×4, 29 cm⁻¹, 2.2 km/s, 3.7 ps, 3.8%; branch 3 at q = (0, 1/3, 0), ×2, 40 cm⁻¹, 4.0 km/s, 2.0 ps, 3.6%; branch 1 at q = (0, 0, 1/3), ×2, 19 cm⁻¹, 2.5 km/s, 4.5 ps, 3.5%; branch 1 at q = (1/5, 0, 0), ×2, 17 cm⁻¹, 2.3 km/s, 6.3 ps, 3.4%; branch 2 at q = (0, 1/3, 0), ×2, 28 cm⁻¹, 3.0 km/s, 3.2 ps, 3.3%. The modes nearest Γ also stand for the longer waves that the mesh misses, so their shares, and those of the lowest frequencies, depend on the mesh. The four-phonon rates are sampled at random, so the lifetime and share of a mode that is scattered mostly that way can be far off.", "It would be 10% higher without four-phonon scattering, the same with one isotope of each element, and the same by relaxation times. Tunnelling between modes gives 74% of it, or 0.72 W/(m K), which is left out of the shares of the heat above. Our own correction for the longest sound waves, which phono3py's mesh samples poorly, gives 6% of the conductivity. In grains of 100 nm, whose walls scatter every phonon, it is 0.96 W/(m K), or 98% as much. That includes 0.72 W/(m K) of tunnelling, which was calculated again with the walls' scattering added to the modes' widths. Of the heat in those grains, tunnelling aside, half is carried below 40 cm⁻¹ and nine tenths below 120, and the lowest three branches carry 68%. With tunnelling, the conductivity within such a grain is 1.07 W/(m K) along a, 0.93 along b and 0.88 along c. Tunnelling isn't calculated again for the mean values without four-phonon scattering and with one isotope of each element, but is held at 0.72 W/(m K).", "By the fitted force constants, the lowest optical mode at Γ is 46 cm⁻¹, moving the atoms mostly along a, with 50% of its kinetic energy on O, 28% on K (13% on K3 and 10% on K1) and 20% on P (11% on P2); and the lowest mode of the waves that double the cell, at q = (0, 0, 1/2), is 28 cm⁻¹, moving the atoms mostly along a, with 43% of its kinetic energy on O, 38% on K (11% on K1) and 16% on P. Under 40 cm⁻¹ the fit can be off by tens of cm⁻¹, and can hide a weak instability. A mode can be low because its atoms are heavy, so these shares needn't show which atom is held most loosely.", "At 300 K its phonons are strongly damped. Heat then also shifts their frequencies, which is left out, and can change the value by a third or more. The widths and the four-phonon share may be too high, and the conductivity too low, since the crystal has stiff bonds, with phonons up to 3433 cm⁻¹, and where such bonds swing, as in a molecular ion, this method can overstate four-phonon scattering. Hydrogen's zero-point motion is large, and its effect on the force constants is left out. In our test, r²SCAN gave LiH 1.5 times its measured conductivity, and NaH 3 times a pressed pellet's.", "A separate calculation of its harmonic spectrum, by frozen waves, found no imaginary mode at its own wavevectors."]}, "run_times": {"this_property": ["Drawing of randomly displaced supercells: 16 s on 4 vCPUs (Intel Xeon).", "r²SCAN single point, 146 runs: from 6 s (144 atoms, 2 k-points) to 69 s (240 atoms, 4 k-points) on 16 vCPUs, summing to 49 min.", "r²SCAN DFPT permittivity and Born charges with their ground state (48 atoms, 18 k-points, further k-points of its own for the field's response): 67 s on 16 vCPUs (Intel Xeon).", "phono3py and FourPhonon, phonon Boltzmann transport with three-phonon scattering and randomly sampled four-phonon processes, after a fit of force constants to given forces (48 atoms, 90 three-phonon q-points): 80 min on 16 vCPUs (Intel Xeon).", "Together these used 35 vCPU-hours."]}}